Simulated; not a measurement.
{"formula": "BaCl2", "space_group": "P-62m", "property": "orbital make-up of the electronic states", "method": {"name": "r²SCAN+rVV10, with Löwdin's projections of the states", "program": "our DFT code", "known_error": "In our tests on 61 crystals, our DFT code and VASP agreed within 0.05 eV on a centre and 1 point on a share nine times in ten, but another choice of orbitals often changes a share by 10 to 60% of itself, and typically moves a centre by 0.1 eV, or by 0.3 for an early metal's d and 0.7 for a metal's p."}, "notes": ["Our DFT code projects the states on free atoms' orbitals, made orthogonal by Löwdin's method, and our own script averages over energy, so counts and shares are approximate.", "A shell's centre is the mean energy of the middle 80% of its filled states, over all its element's atoms, and its marks are the means around their 10% and 90% points. Its count includes its share of the bonds, so a formally empty shell has one too.", "Energies are from the valence-band top, and states are counted down to −17 eV. A shell may have gaps between its marks, so its centre is a mean and needn't be a level. Weight in a distant band can pull a mark far out, and the centre too.", "The shares of the highest filled and the lowest empty state are means over any states that are degenerate with them. Those within 0.3 eV can differ, since a flatter band nearby can outweigh that state.", "The rest of the states lies in shells that aren't named, such as most elements' outer s, or in no orbital, as between the atoms. Most metals' empty p shells aren't projected on, so their neighbours' counts and shares take in part of that weight.", "The empty d shell of Ba is projected on for the shares, and not for the counts.", "The d shell of Ba is wide enough to take in part of the neighbours' states, so its weight in the filled states can be too high.", "These states are calculated without spin–orbit coupling, which would split Ba 5p.", "The remaining notes are on the crystal's structure and ground state.", "The gap of a halide in r²SCAN+rVV10 is typically 25 to 35% too narrow, by our tests."], "structure": {"cell": {"a": 8.052, "c": 4.613}, "sites": [["Ba", "1a", 0, 0, 0], ["Ba", "2d", "1/3", "2/3", 0.5], ["Cl", "3f", 0.4109, 0, 0], ["Cl", "3g", 0.7439, 0, 0.5]], "relaxed_in": "r²SCAN+rVV10", "starting_structure": "a calculated one from the Materials Project"}, "values": {"filled_shells": {"Ba 5p": {"electrons_per_atom": 6.0, "centre_eV": -10.39, "lower_mark_eV": -10.8, "upper_mark_eV": -9.9}, "Cl 3p": {"electrons_per_atom": 5.8, "centre_eV": -1.05, "lower_mark_eV": -2.0, "upper_mark_eV": -0.3}}, "shares_within_0.3_eV_of_the_valence_band_top_percent": {"Cl 3p": 97, "Ba 5d": 2, "the rest": 2}, "shares_within_0.3_eV_of_the_conduction_band_bottom_percent": {"Ba 5d": 82, "Cl 3p": 2, "the rest": 16}, "shares_of_the_highest_filled_state_percent": {"Cl 3p": 97, "Ba 5d": 1, "the rest": 2}, "shares_of_the_lowest_empty_state_percent": {"Ba 5d": 82, "Cl 3p": 1, "the rest": 17}}, "ground_state": {"method": "r²SCAN+rVV10", "program": "our DFT code", "energy_above_hull_meV_per_atom": 0, "magnetic_order": "none"}, "notes_on_the_results": {"notes": ["The highest energy at which Ba 5p holds most of the states is −9.73 eV, and the next band begins 7.40 eV above that."]}, "run_times": {"this_property": ["Our DFT code, r²SCAN+rVV10 single point with density of states, 2 runs (9 atoms, 96 k-points, 768-point k-mesh for the density of states): 18 to 20 s each on 16 vCPUs (AMD EPYC).", "Of these, the runs added for the analysis of the shells (methods run: r²SCAN+rVV10) used 4.8 vCPU-minutes.", "Of these, the runs added for the analysis of the band edges (methods run: r²SCAN+rVV10) used 5.3 vCPU-minutes.", "A calculation may also rest on runs that weren't added for it."]}}